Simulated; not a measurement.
{"formula": "LaPd10Pt2", "space_group": "Fmmm", "property": "plasma frequency and Fermi velocity", "method": {"name": "r²SCAN", "program": "The DFT code and BoltzTraP2 26.3.1", "known_error": "In our tests on 28 metals, its plasma frequencies missed the measured ones by 13% in the median and were mostly too high, most of all in the magnets Fe and FeSn, at 1.7 and 2.6 times the measured."}, "notes": ["BoltzTraP2 interpolated the bands from 1144 irreducible k-points. The sums over the Fermi surface are at 300 K, without spin–orbit coupling. The plasma frequency is Drude's, unscreened. All electrons are taken to have one mean free path λ, which isn't calculated. Correlations that make electrons heavier are left out."], "structure": {"cell": {"a": 5.268, "b": 12.817, "c": 12.846}, "sites": [["La", "4a", 0, 0, 0], ["Pd", "8e", 0.25, 0.25, 0], ["Pd", "16m", 0, 0.1106, 0.3897], ["Pd", "16m", 0, 0.175, 0.1748], ["Pt", "8d", 0.25, 0, 0.25]], "relaxed_in": "r²SCAN", "starting_structure": "a calculated one from the Alexandria database"}, "values": {"plasma_frequency_eV": 3.2, "rms_fermi_velocity_1e5_m_per_s": 2.4, "resistivity_times_mean_free_path_1e-16_ohm_m2": 13.0, "lowest_plasma_frequency_eV": 2.73, "highest_plasma_frequency_eV": 3.88, "resistivity_times_mean_free_path_along_best_axis_1e-16_ohm_m2": 8.98, "resistivity_times_mean_free_path_along_worst_axis_1e-16_ohm_m2": 17.3}, "ground_state": {"method": "r²SCAN", "program": "dft", "energy_above_hull_meV_per_atom": 38, "magnetic_order": "none"}, "notes_on_the_results": {"notes": ["The plasma frequency is 3.88 eV along a, 2.88 along b and 2.73 along c, with a root mean square of 3.20. On their own k-mesh, these sums have 1.13 states per eV and atom at the Fermi level.", "The resistivity times λ is 8.98 × 10⁻¹⁶ Ω m² along a, 16.0 along b and 17.3 along c, with a harmonic mean of 13.0."]}, "run_times": {"this_property": ["r²SCAN single point with band energies, 8 runs (13 atoms, 256 k-points): from 26 s (bands at 72 k-points) to 79 s (bands at 320 k-points) on 16 vCPUs (Intel Xeon), summing to 5.5 min.", "BoltzTraP2, band interpolation and Boltzmann transport, 4 runs (13 atoms): from 4 s (11 bands, 72 irreducible k-points) to 16 s (11 bands, 1,144 irreducible k-points) on 4 vCPUs, summing to 29 s.", "Together these used 91 vCPU-minutes."]}}